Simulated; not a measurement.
{"material": "amorphous Ti₈₀Nb₁₂Pb₈ oxide", "nominal_atomic_percent": {"Nb": 4.03, "O": 66.44, "Pb": 2.68, "Ti": 26.85}, "how_its_cells_were_made": "The learned potential PET-MAD-S 1.6 cooled 6 melts of about 100 atoms (starting temperature 2800 to 3100 K) at 61 to 68 K/ps, with its pressure corrected to DFT's, to 45% of their starting temperature, and then to 300 K in a few ps. VASP, in r²SCAN+rVV10 without spin, then relaxed each glass's atoms and volume at 0 K. Springs kept the hot anions from pairing. So fast a quench leaves more disorder than a real glass has, and the composition may really crystallise or unmix.", "cell": "Number 3 of 6. One cell's values scatter about the glass's.", "atoms_in_the_cell": {"Nb": 4, "O": 66, "Pb": 2, "Ti": 27}, "structure": {"method": "A learned potential's quench, last relaxed in r²SCAN+rVV10 by our DFT code.", "cubic_cell_side_angstrom": 10.637, "positions_angstrom": {"Nb": [[0.59, 8.28, 5.93], [2.81, 8.15, 9.04], [9.41, 3.95, 2.3], [1.25, 0.72, 9.22]], "O": [[5.43, 2.88, 0.95], [5.37, 7.44, 1.95], [4.18, 8.86, 6.78], [5.79, 9.83, 2.55], [6.38, 7.86, 10.42], [6.69, 1.46, 3.71], [8.45, 5.38, 0.97], [5.26, 2.03, 8.9], [9.86, 3.36, 0.45], [2.73, 4.79, 3.76], [1.73, 10.09, 5.77], [8.75, 5.26, 3.53], [5.84, 0.1, 0.16], [1.89, 5.04, 7.93], [7.85, 7.67, 2.43], [1.77, 9.51, 10.01], [4.19, 6.78, 8.4], [6.6, 6.87, 4.75], [3.78, 3.46, 6.5], [4.33, 9.23, 9.63], [8.11, 5.32, 6.27], [2.02, 7.5, 4.79], [4.26, 2.88, 3.35], [1.37, 9.62, 2.9], [5.68, 4.73, 8.2], [0.42, 5.45, 10.26], [0.51, 3.25, 2.91], [4.31, 5.82, 5.93], [3.65, 4.13, 9.46], [0.06, 3.02, 6.68], [7.87, 2.86, 2.01], [6.34, 9.38, 4.97], [1.24, 2.62, 9.2], [0.46, 0.64, 0.34], [5.02, 0.86, 6.03], [2.97, 0.4, 8.11], [10.41, 8.13, 1.11], [3.46, 9.26, 1.52], [2.33, 3.86, 1.02], [2.25, 1.25, 2.38], [3.06, 0.97, 10.63], [10.57, 0.96, 4.4], [10.34, 6.74, 6.72], [10.49, 0.2, 8.15], [6.28, 4.99, 2.56], [8.7, 8.48, 7.93], [7.5, 3.35, 9.72], [9.83, 9.39, 5.79], [4.45, 7.88, 4.21], [2.22, 7.03, 2.33], [2.06, 2.25, 4.71], [0.24, 5.61, 2.24], [8.89, 10.14, 3.02], [5.74, 5.43, 10.62], [0.54, 4.86, 5.09], [6.05, 3.89, 4.78], [7.87, 6.14, 9.2], [3.61, 10.38, 4.26], [8.2, 0.66, 5.86], [7.76, 0.55, 8.41], [10.38, 7.56, 4.05], [9.62, 4.86, 8.25], [2.43, 6.95, 10.35], [6.55, 7.22, 7.3], [9.04, 2.86, 4.24], [1.59, 8.21, 7.64]], "Pb": [[6.79, 2.31, 7.06], [8.05, 1.16, 10.63]], "Ti": [[1.89, 10.46, 1.22], [7.38, 5.22, 4.66], [0.23, 2.85, 4.9], [8.87, 10.18, 7.39], [1.7, 0.5, 4.14], [3.51, 10.46, 6.38], [9.53, 8.46, 2.71], [5.54, 3.62, 9.91], [8.96, 4.54, 9.99], [6.01, 6.61, 9.05], [3.89, 4.89, 7.7], [3.03, 8.43, 3.2], [6.75, 6.25, 1.29], [5.26, 9.07, 0.77], [6.08, 3.12, 2.64], [6.3, 8.25, 3.4], [4.16, 4.11, 4.88], [2.43, 3.14, 2.64], [1.24, 6.05, 3.78], [8.62, 0.98, 4.18], [0.32, 4.83, 7.01], [1.82, 4.18, 9.9], [5.18, 7.45, 6.01], [4.43, 0.56, 9.61], [0.89, 6.71, 0.89], [8.53, 6.62, 7.56], [5.49, 0.18, 4.29]]}}, "density": {"method": "The volume that VASP's r²SCAN+rVV10 gave after the learned potential's quench.", "known_error": "It was 4% from the measured density (root mean square) in 45 oxide glasses and dense films.", "g_per_cm3": 4.32}, "thermal_conductivity": {"method": "Calculated by the harmonic theory of Allen and Feldman, in r²SCAN+rVV10 without spin, by our plane-wave PAW DFT code. That relaxed the cell's atoms again at its volume, to 0.003 eV/Å, and found its force constants by perturbation theory, at 500 eV and Γ. They were interpolated to 4×4×4 wavevectors, with the long-ranged forces of the Born charges. A mode's diffusivity sums its couplings to the others by the heat flux, and we gave that sum's delta function a Gaussian's standard deviation of 1.2 meV, which is four spacings of the lower half of the modes. The modes have Bose–Einstein statistics, and the structure is frozen at every temperature. Anharmonicity, the long free paths of sound waves, any electrons' heat and a film's interfaces are left out.", "known_error": "It usually reads low, and it failed its check on films. For about 55 bulk oxide glasses at room temperature, it gave a median 0.8 of the measured value, and 0.65 to 1.1 for eight in ten. About a quarter of those were measured as diffusivities, which we multiplied by our own heat capacities. For 19 oxide and nitride films the median was 0.8 too, but that range was 0.5 to 1.6, and it predicted the changes between one laboratory's films no better than assuming none. In–Zn and In–Ga–Zn oxides read 0.45 to 0.75, and no oxide of Hf or Zr could be checked. Other temperatures are nearly unchecked, and the cold values can be much lower still, as Si₃N₄'s was at 100 K.", "cautions": ["Some of these results are doubtful; see the notes after them."], "at_300_k_w_per_m_k": 0.995, "along_x_y_and_z_at_300_k_w_per_m_k": [0.909, 0.949, 1.13], "by_temperature_w_per_m_k": {"100 K": 0.437, "150 K": 0.65, "200 K": 0.805, "250 K": 0.916, "300 K": 0.995, "400 K": 1.09, "500 K": 1.15, "600 K": 1.19}, "notes_on_the_results": {"cautions": ["In this cell, some interpolated modes away from Γ are imaginary, and are left out."]}}, "dielectric_response": {"method": "Perturbation theory in r²SCAN+rVV10 by our DFT code, on a shifted 2×2×2 mesh, with the ions' part from the harmonic modes at Γ. One soft mode can dominate that part in a cell.", "known_error": "These weren't themselves checked against measurements. In 356 oxide cells both constants were a median 2% above those of a method in VASP, whose static constant erred by about 25% against measured oxides. That one was 1.6 to 1.8 times too high for five of nine films with much La or Zr, and only 0.4 to 0.6 of the four highest measured constants, those of Nb₂O₅, SrTa₂O₆, LaLuO₃ and a bismuth borate.", "electronic_dielectric_constant": 5.4, "static_dielectric_constant": 34.9, "mean_born_charges_e": {"Nb": 6.54, "O": -2.67, "Pb": 3.51, "Ti": 5.29}}, "run_times": ["r²SCAN+rVV10 relaxation, perturbation theory with a field and Allen–Feldman sums in our DFT code (99 atoms): 644 s on 16 vCPUs (AMD EPYC)."]}